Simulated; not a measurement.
{"formula": "Cs2NaHoCl6", "space_group": "Fm-3m", "property": "band gap", "method": {"name": "HSE06, without phonons or spin–orbit coupling", "program": "our DFT code"}, "notes": ["Real 4f levels can lie within the gap, and absorb light below it.", "The remaining notes are on the crystal's structure and ground state.", "Ho is calculated as trivalent, with its 4f electrons held in the core, so their moment and levels are left out. Its PAW file is pslibrary's, regenerated with an added f projector that was set by agreement with VASP."], "structure": {"cell": {"a": 10.611}, "sites": [["Cs", "8c", 0.25, 0.25, 0.25], ["Na", "4a", 0, 0, 0], ["Ho", "4b", 0.5, 0.5, 0.5], ["Cl", "24e", 0.2548, 0, 0]], "relaxed_in": "r²SCAN+rVV10", "starting_structure": "a calculated one from the Materials Project"}, "values": {"band_gap_eV": 6.66, "gap_type": "direct", "valence_top_at": "Γ", "conduction_bottom_at": "Γ", "least_direct_gap_eV": 6.66}, "ground_state": {"method": "r²SCAN+rVV10", "program": "our DFT code", "energy_above_hull_meV_per_atom": 0, "band_gap_eV": 5.77, "magnetic_order_without_4f_moments": "none"}, "notes_on_the_results": {"on_the_method": {"known_error": "In our tests on 19 halides to which it gave over 6 eV, HSE06 was 2 eV narrower than the measured gap on average."}}, "run_times": {"this_property": ["Our DFT code, HSE06 single point with band energies (10 atoms, 16 k-points, bands at 2 k-points): 15 s on 16 vCPUs (AMD EPYC)."]}}